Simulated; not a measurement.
{"title": "Diffusion of Cu through Zr, by vacancies", "series": ["Cu in elemental metals, on the host's site", "Guests in Zr, on the host's site"], "method": "Plane-wave PAW DFT in our DFT code, in a neutral periodic cell of the ideal crystal, of fixed size, at 0 K, with no zero-point energy or spin–orbit coupling. The learned potential PET-MAD-S 1.6 proposed starting structures, and gives none of the values. r²SCAN relaxed them with quicker settings: a 2×2×2 k-mesh, a smearing of 0.2 eV, coarser grids, larger cores for a host's late metals, and plane waves that fade out around 390 eV. r²SCAN's energies are single points at those structures, on a 5×5×4 mesh (interpolated from a coarser one) with that cutoff at 450 eV and a search for lower electronic and magnetic states, and are extrapolated from a smearing of 0.1 eV to none. PBEsol, RPBE and optB86b-vdW gave single points on the coarse mesh, with spin only where r²SCAN has moments and with those structures stretched to each one's own lattice, and take r²SCAN's correction for the mesh.", "search": "The potential found 8 forms and tried 57 paths between them. r²SCAN then made 9 relaxations, screened the saddles that could matter by single points, and made 5 climbing-image elastic bands, from bent starts. No saddle's vibrations were calculated. The search allows one vacancy, within 5.8 Å of the guest, and at most one host atom on a wrong site, so it leaves out clusters of vacancies. This is diffusion through the perfect lattice, while in a real film grain boundaries are often much faster.", "definitions": "The migration barrier is the highest saddle of the lowest path found on which the guest can travel without end, over the defect's lowest form. The pair has to travel as a whole, so the vacancy must also get round the guest, or leave it and come back. A binding energy is positive where the two attract. The activation energies are the highest saddle over the lone guest on its site, with and without the cost of making the vacancy, and hold at low temperature while few guests are paired. But where a vacancy costs less than the binding energy, most guests on these sites are paired in equilibrium, so the one with equilibrium vacancies counts from the pair, and equals the migration barrier. Clusters aren't allowed for. A guest that prefers another sort of site has to pay that difference too. A removed host atom joins the host. A relaxation volume is by how much the defect would swell the crystal at a fixed shape (which the bulk modulus also assumes), and directions are on the conventional cell's three axes.", "known_errors": "Against measurements, the main method's activation energies were 7% off on average (0.23 eV, and at worst 32% too low, for Pt in Pt) for self-diffusion in 9 metals, and 6% off on average (0.22 eV, and at worst 17% too high, for Al in Zr) for 14 solutes in Ni, W, Ti and Zr. Differences between guests in one host were off by 0.28 eV, which is 74% of their mean size, and 10 of the 11 over 0.3 eV had the right sign. That misses our mark for the differences. The barrier wasn't checked apart from the other terms. In tests, a final mesh 1.6 times as dense moved 9 barriers by 0.01 eV on average (0.4% of their size, and 0.03 eV at most), and 21 vacancies' formation energies by 0.03 eV on average (1.4% of their size, and 0.13 eV at most). Cells of twice the size moved 14 barriers by 0.09 eV on average (3.0% of their size, and 0.39 eV at most), and 12 vacancies' formation energies by 0.07 eV on average (2.3% of their size, and 0.29 eV at most). VASP in our DFT code's place moved 7 barriers by 0.01 eV on average (0.3% of their size, and 0.02 eV at most), and 4 vacancies' formation energies by 0.01 eV on average (0.3% of their size, and 0.02 eV at most). The search can miss a lower path or form. Of 53 routes that a test searched again, twice as hard and with other potentials, 4 ended with a saddle or a resting form over 0.1 eV lower, and 2 with one that much higher, by up to 23% of the barrier. Binding energies are less sure in proportion. The denser mesh moved 7 of them by 0.03 eV on average (9% of their size, and 0.06 eV at most), and the larger cells moved 10 by 0.04 eV (10%, and 0.14 eV at most).", "host": {"name": "Zr", "structure": "hexagonal close-packed", "space_group": "P6_3/mmc (194)", "r²SCAN lattice constants, Å": [3.245, 3.245, 5.155], "r²SCAN bulk modulus, GPa": 95, "supercell": "96 sites, at least 12.98 Å from their images"}, "values": {"migration barrier, eV": {"r²SCAN": 0.86, "PBEsol": 0.86, "RPBE": 0.73, "optB86b-vdW": 0.81}, "vacancy's formation energy, eV": {"r²SCAN": 2.29, "PBEsol": 2.18, "RPBE": 2.05, "optB86b-vdW": 2.17}, "activation energy with equilibrium vacancies, eV": {"r²SCAN": 3.07, "PBEsol": 2.97, "RPBE": 2.73, "optB86b-vdW": 2.91}, "binding energy of the lowest pair, eV": {"r²SCAN": 0.08, "PBEsol": 0.06, "RPBE": 0.06, "optB86b-vdW": 0.07}, "activation energy at a fixed concentration of vacancies, eV": {"r²SCAN": 0.78, "PBEsol": 0.8, "RPBE": 0.68, "optB86b-vdW": 0.75}, "r²SCAN binding energy of a pair 5.59 Å apart, partly with the quicker settings, eV": -0.08, "the path's highest hop that moves the guest": {"in which": "the guest moves 3.56 Å", "its top over the lowest pair, eV": {"r²SCAN": 0.86, "PBEsol": 0.86, "RPBE": 0.73, "optB86b-vdW": 0.81}}, "directions": "That barrier is for travel within the (0 0 1) plane or any equivalent. A vacancy that goes further than 5.8 Å from the guest wasn't tried, and might open more directions at that barrier.", "migration barrier in all three dimensions (an upper bound), eV": {"r²SCAN": 0.96, "PBEsol": 0.92, "RPBE": 0.81, "optB86b-vdW": 0.87}, "agreement": "r²SCAN, PBEsol, RPBE and optB86b-vdW put the migration barrier from 0.73 to 0.86 eV, a spread of 15% of r²SCAN's value."}, "rates": {"about": "Each is log₁₀ of a rate in s⁻¹, as ν exp(−E/kT) with that functional's energy. ν is 2.2 THz, the frequency in a sine-shaped well of the limiting hop's r²SCAN height, length and mass. That leaves out the entropy and the number of equivalent hops, which can add two or more decades, and an error of 0.1 eV is 0.75 decades at 400 °C.", "one pair's passages over the highest saddle": {"100 °C": {"r²SCAN": 0.7, "PBEsol": 0.7, "RPBE": 2.4, "optB86b-vdW": 1.4}, "400 °C": {"r²SCAN": 5.9, "PBEsol": 5.9, "RPBE": 6.8, "optB86b-vdW": 6.3}, "800 °C": {"r²SCAN": 8.3, "PBEsol": 8.3, "RPBE": 8.9, "optB86b-vdW": 8.5}}, "one guest atom's, with equilibrium vacancies": {"100 °C": {"r²SCAN": -29.2, "PBEsol": -27.8, "RPBE": -24.5, "optB86b-vdW": -27.0}, "400 °C": {"r²SCAN": -10.7, "PBEsol": -9.9, "RPBE": -8.1, "optB86b-vdW": -9.5}, "800 °C": {"r²SCAN": -2.1, "PBEsol": -1.6, "RPBE": -0.5, "optB86b-vdW": -1.3}}}, "the lowest form, in r²SCAN": {"form": "The guest is on a site of Zr, 0.12 Å from its centre. Empty site: Zr (3.3 Å from the guest).", "guest's nearest atoms' distances, Å": {"Zr": [3.01, 3.02, 3.03, 3.1, 3.1, 3.13, 3.14, 3.15, 3.16, 3.24, 3.25]}, "guest's moment, μB": 0.01, "relaxation volume, Å³": -22.9, "atoms around the guest (x y z from it, Å)": "Zr 0.06 1.79 -2.42; Zr -1.53 -0.95 -2.42; Zr 1.65 -0.96 -2.35; Zr -1.39 -1.03 2.57; Zr 0.19 1.72 2.57; Zr -1.57 2.71 0.12; Zr -3.14 0.00 0.12; Zr 3.14 0.04 0.19; Zr 1.54 -2.75 0.18; Zr 1.71 2.76 0.06; Zr -1.54 -2.86 0.06"}, "the highest saddle, in r²SCAN": {"on a hop in which": "the guest moves 3.56 Å", "guest's nearest atoms' distances, Å": {"Zr": [2.65, 2.86, 2.87, 3.04, 3.33, 3.33, 3.34, 3.34]}, "guest's moment, μB": 0.0, "relaxation volume, Å³": -18.3, "atoms around the guest (x y z from it, Å)": "Zr 0.00 2.65 0.00; Zr 0.01 -1.28 2.56; Zr 0.01 -1.28 -2.56; Zr 0.00 -3.04 0.00; Zr -1.61 1.54 2.48; Zr -1.61 1.54 -2.48; Zr 1.62 1.54 2.48; Zr 1.62 1.54 -2.48"}, "path": {"about": "Energies here are r²SCAN's with the quicker settings, over form A, which is the lowest with the final ones. These hops can be repeated without end, and each round advances the guest by 2.81 Å along [1 2 0] on average.", "forms": {"A": {"energy, eV": 0.0, "form": "The guest is on a site of Zr, 0.12 Å from its centre. Empty site: Zr (3.3 Å from the guest)."}, "B": {"energy, eV": 0.1, "form": "The guest is on a site of Zr, 0.17 Å from its centre. Empty site: Zr (3.4 Å from the guest)."}}, "hops": [{"from": "A", "to": "B", "in which": "an atom of Zr moves 2.9 Å", "top, eV": 0.42}, {"from": "B", "to": "B", "in which": "the guest moves 3.56 Å", "top, eV": 0.89}, {"from": "B", "to": "B", "in which": "an atom of Zr moves 2.74 Å", "top, eV": 0.3}, {"from": "B", "to": "A", "in which": "an atom of Zr moves 2.9 Å", "top, eV": 0.42}]}, "run_times": ["r²SCAN relaxation of the perfect supercell, in our DFT code (96 atoms): 91 s on 16 vCPUs (AMD EPYC).", "r²SCAN single points at the full cutoff, on the fine mesh with a search for lower electronic states, and on the coarse mesh, in our DFT code, 6 runs (95 to 96 atoms): 725 to 1,595 s each on 16 vCPUs (AMD EPYC).", "single points in PBEsol, RPBE, optB86b-vdW, in our DFT code, 4 runs (95 to 96 atoms): 165 to 1,149 s each on 8 vCPUs (AMD EPYC).", "relaxations of a reference crystal or molecule in each functional, in our DFT code, 4 runs (1 to 2 atoms): 7 to 15 s each on 8 vCPUs (AMD EPYC).", "a search for forms and paths with the learned potential PET-MAD-S 1.6, which only proposes structures (95 atoms): 356 s on 8 vCPUs (Intel Xeon).", "a stretch of the search for the lowest path, which is many r²SCAN relaxations and elastic bands, in our DFT code (95 atoms): 2,394 s on 16 vCPUs (AMD EPYC).", "a search for single sites' forms with the learned potential PET-MAD-S 1.6, which only proposes structures, 2 runs (95 to 96 atoms): 78 to 129 s each on 4 vCPUs (AMD EPYC).", "r²SCAN relaxations of one site, in our DFT code, 2 runs (95 to 96 atoms): 86 to 121 s each on 8 vCPUs (AMD EPYC)."]}